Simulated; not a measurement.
{"material": "Bi on CdSe(0001)", "family": "semiconductors under one contact", "design": {"semiconductor": "CdSe", "face": "(0001)", "contact": "Bi"}, "name": "Bi on CdSe(0001)", "semiconductor": "CdSe", "semiconductor_face": "(0001)", "contact": "Bi", "contact_structure": "arsenic type", "contact_space_group": "R-3m", "spin": "none, so any magnetic order is left out", "terminating_element": null, "segregated_element": null, "method": "Periodic cells of alternating semiconductor and contact, each with two interfaces and its own orientation of the contact, which takes the strain. The learned potential PET-MAD chose each cell's endings and arrangement. Our DFT code then relaxed all but the semiconductor's middle in r²SCAN (PAW, 480 eV). A barrier joins r²SCAN's Fermi level to the bulk's HSE06 band edges through the electrostatic potential in that middle, with spin–orbit coupling in the valence edge. It is the named face's, and the interface energy is the mean of that face's and the opposite one's. The interface energy is against the bulk semiconductor and the strained contact, whose strain energy is the learned potential's, at the chemical potentials given, which are in the middle of any range that is left free, and against the pure element for any added atoms. That with no reservoir has each cell at the potentials that favour it least, of those that the two crystals allow. A relaxation has settled once its forces are under 0.12 eV/Å and the next step promises under 0.03 eV, or once they are under 0.35 eV/Å and two steps have gained under 0.03 eV.", "check_against_measurements": {"summary": "The calculated electron barriers were compared with 84 published values, for cleanly laid metals and a few silicides on 16 semiconductors, and their difference between two semiconductors under one contact was 0.42 eV off (root mean square), or 0.38 eV without two partly finished cases. Diamond, SiC, GaN and ZnO were then set aside, as their barriers had been 0.6 to 1.2 eV off in separate checks of changing the contact, and on the other eleven it was 0.30 eV off, against 0.58 eV for predicting none, with barriers that were 0.16 eV too low on average, and nearly 0.4 eV on ZnS, ZnTe and CdTe. The difference between two contacts on one III–V crystal was worse than predicting none, and so was that between two nitrides or other such compounds on Si or Ge. On Ge, counting a later comparison, six of the seven contacts that were calculated under 0.35 eV measure 0.49 to 0.60. The ordered alloys, InAs, GaSb, AlSb, AlP, BP, BAs, BeTe, CdSe, the polar faces of CdS, compound contacts on any of these but Si and Ge, hole barriers, interface energies and the effect of changing the face are unchecked.", "properties": {"electron barrier": {"bar": "missed, with an error in a change of 0.42 eV, against a bar of 0.40 and 1.50 for predicting no change, once two partly finished cases are counted", "least_change_taken_as_resolved": "0.45 eV"}}, "failed": {"a barrier's change between two contacts on one III–V crystal": "an error in a change of 0.22 eV, against a bar of 0.40 and 0.17 for predicting no change", "a barrier's change between two nitrides or other such compounds on Si or Ge": "an error in a change of 0.36 eV, against a bar of 0.40 and 0.26 for predicting no change"}}, "notes": ["with one cell, the barrier is that of the arrangement found, and another search could give a different one", "on this polar face the barrier is rough, as the potential's slope in the semiconductor's middle is followed in a straight line to the face", "every interface is clean and at 0 K; the search lets the outer 3 to 4 Å of each crystal mix, which for a reactive metal can take up most or all of the contact, as that may be only 11 Å thick", "the search is short and can miss the lowest arrangement, and the barriers have no image lowering or band bending", "the k-mesh is shifted to leave out the zone's centre, so states at a band's very edge aren't sampled; a negative barrier means that the Fermi level lies in the band, and its size is rough", "VASP supplied the band edges' small steps from the k-mesh to the true extrema, and the spin–orbit shift", "the search could add or remove outer atoms, so the element that meets the contact needn't be the one that usually ends this face"], "caution": "Some of these results are doubtful; see the notes after them.", "electron_barrier_eV": 0.11, "hole_barrier_eV": 1.3, "hse06_band_gap_eV": 1.41, "interface_energy_J_per_m2": 0.5, "interface_energy_with_no_reservoir_J_per_m2": 0.75, "values_are": "means over the cells", "cells_without_a_result": 0, "barrier_standard_error_eV": 0.14, "barrier_standard_error_is": "from the 0.14 eV by which such a contact's cells usually scatter", "chemical_potentials_against_the_elements_eV": {"Cd": -0.76, "Se": -0.76, "Bi": 0.0}, "cells": [{"contact_face": "(0001)", "contact_strains_percent": [-4.1, -4.1], "area_angstrom2": 49.1, "formula": "Bi24Cd21Se23", "electron_barrier_eV": 0.11, "hole_barrier_eV": 1.3, "interface_energy_J_per_m2": 0.5, "rough_electron_barrier_at_the_opposite_face_eV": 0.27, "k_mesh": [4, 4, 1], "largest_force_eV_per_angstrom": 0.065, "relaxation_settled": true, "thickest_mixed_layer_angstrom": 0.0, "contact_atoms": 24, "contact_atoms_over_3.6_angstrom_from_the_semiconductors": 18, "structure_from_the_learned_potential": {"lattice_angstrom": [[0.0, 7.528, 0.0], [-6.519, -3.764, 0.0], [2.172, 3.436, 45.446]], "species": ["Bi", "Bi", "Bi", "Bi", "Bi", "Bi", "Se", "Se", "Se", "Cd", "Cd", "Cd", "Se", "Se", "Se", "Cd", "Cd", "Cd", "Se", "Se", "Se", "Cd", "Cd", "Cd", "Se", "Se", "Se", "Cd", "Cd", "Cd", "Se", "Se", "Se", "Cd", "Cd", "Cd", "Se", "Se", "Se", "Cd", "Cd", "Cd", "Se", "Se", "Se", "Cd", "Cd", "Cd", "Se", "Se", "Bi", "Bi", "Bi", "Bi", "Bi", "Bi", "Bi", "Bi", "Bi", "Bi", "Bi", "Bi", "Bi", "Bi", "Bi", "Bi", "Bi", "Bi"], "cartesian_positions_angstrom": [[-2.238, -1.123, -19.093], [0.072, 2.638, -19.095], [-4.345, 2.524, -19.098], [-2.826, -0.83, -15.712], [-4.351, 1.801, -15.69], [-5.866, -0.833, -15.718], [-2.224, -1.218, -12.864], [-4.339, 2.444, -12.847], [-6.457, -1.218, -12.866], [-2.161, 3.769, -12.012], [0.002, 7.534, -12.013], [-4.341, -0.008, -11.764], [-2.172, 3.77, -9.349], [0.0, 0.007, -9.35], [-4.346, 0.006, -9.169], [-6.553, -1.268, -8.397], [-2.137, 6.26, -8.397], [-4.345, 2.556, -8.398], [-6.519, -1.255, -5.757], [-2.173, 6.273, -5.757], [-4.346, 2.509, -5.757], [-4.346, 0.0, -4.877], [0.0, 0.0, -4.877], [-2.173, 3.764, -4.877], [-4.346, 0.0, -2.212], [0.0, 0.0, -2.212], [-2.173, 3.764, -2.212], [-6.519, -1.255, -1.332], [-2.173, 6.273, -1.332], [-4.346, 2.509, -1.332], [-6.519, -1.255, 1.332], [-2.173, 6.273, 1.332], [-4.346, 2.509, 1.332], [-4.346, 0.0, 2.212], [0.0, 0.0, 2.212], [-2.173, 3.764, 2.212], [-4.346, 0.0, 4.877], [0.0, 0.0, 4.877], [-2.173, 3.764, 4.877], [-6.519, -1.255, 5.757], [-2.173, 6.273, 5.757], [-4.346, 2.509, 5.757], [-6.523, -1.26, 8.411], [-2.156, 6.266, 8.428], [-4.369, 2.5, 8.428], [-4.334, -0.012, 9.254], [-2.192, 3.754, 9.253], [-0.002, 7.518, 9.41], [-4.478, -0.159, 11.961], [-2.057, 3.612, 11.961], [-0.007, 0.544, 12.236], [-2.225, 6.168, 13.097], [-4.31, 2.404, 13.094], [-4.377, 4.83, 15.712], [-2.147, 1.069, 15.711], [-0.002, 4.868, 15.718], [-0.003, 7.33, 17.456], [-2.195, 3.604, 17.396], [-4.328, -0.16, 17.394], [-4.332, 2.289, 20.19], [-0.007, 2.291, 20.208], [-2.18, 6.038, 20.187], [-2.17, 1.017, 21.901], [-4.356, 4.802, 21.902], [0.008, 4.812, 21.893], [0.002, 7.292, 24.7], [-2.168, 3.525, 24.555], [-4.344, -0.239, 24.695]]}, "structure_relaxed_in_r2scan": {"lattice_angstrom": [[0.0, 7.528, 0.0], [-6.519, -3.764, 0.0], [2.126, 3.45, 45.473]], "species": ["Bi", "Bi", "Bi", "Bi", "Bi", "Bi", "Se", "Se", "Se", "Cd", "Cd", "Cd", "Se", "Se", "Se", "Cd", "Cd", "Cd", "Se", "Se", "Se", "Cd", "Cd", "Cd", "Se", "Se", "Se", "Cd", "Cd", "Cd", "Se", "Se", "Se", "Cd", "Cd", "Cd", "Se", "Se", "Se", "Cd", "Cd", "Cd", "Se", "Se", "Se", "Cd", "Cd", "Cd", "Se", "Se", "Bi", "Bi", "Bi", "Bi", "Bi", "Bi", "Bi", "Bi", "Bi", "Bi", "Bi", "Bi", "Bi", "Bi", "Bi", "Bi", "Bi", "Bi"], "cartesian_positions_angstrom": [[-2.231, -1.125, -19.142], [0.017, 2.629, -19.112], [-4.358, 2.594, -19.106], [-2.865, -0.818, -15.765], [-4.357, 1.78, -15.731], [-5.857, -0.82, -15.76], [-2.217, -1.227, -12.853], [-4.338, 2.45, -12.832], [-6.463, -1.23, -12.846], [-2.157, 3.768, -12.018], [0.0, 7.526, -12.018], [-4.338, -0.01, -11.806], [-2.172, 3.769, -9.334], [0.001, 0.003, -9.334], [-4.345, 0.004, -9.173], [-6.55, -1.268, -8.42], [-2.142, 6.261, -8.419], [-4.346, 2.549, -8.42], [-6.519, -1.255, -5.757], [-2.173, 6.273, -5.757], [-4.346, 2.509, -5.757], [-4.346, 0.0, -4.877], [0.0, 0.0, -4.877], [-2.173, 3.764, -4.877], [-4.346, 0.0, -2.212], [0.0, 0.0, -2.212], [-2.173, 3.764, -2.212], [-6.519, -1.255, -1.332], [-2.173, 6.273, -1.332], [-4.346, 2.509, -1.332], [-6.519, -1.255, 1.332], [-2.173, 6.273, 1.332], [-4.346, 2.509, 1.332], [-4.346, 0.0, 2.212], [0.0, 0.0, 2.212], [-2.173, 3.764, 2.212], [-4.346, 0.0, 4.877], [0.0, 0.0, 4.877], [-2.173, 3.764, 4.877], [-6.519, -1.255, 5.757], [-2.173, 6.273, 5.757], [-4.346, 2.509, 5.757], [-6.518, -1.257, 8.409], [-2.144, 6.267, 8.418], [-4.37, 2.501, 8.418], [-4.32, -0.014, 9.253], [-2.193, 3.752, 9.254], [0.005, 7.521, 9.415], [-4.435, -0.179, 11.952], [-2.077, 3.604, 11.951], [0.035, 0.551, 12.244], [-2.209, 6.176, 13.11], [-4.287, 2.406, 13.116], [-4.373, 4.83, 15.7], [-2.133, 1.038, 15.746], [0.019, 4.855, 15.701], [0.02, 7.295, 17.468], [-2.181, 3.607, 17.377], [-4.326, -0.178, 17.413], [-4.317, 2.292, 20.185], [-0.006, 2.289, 20.2], [-2.178, 6.032, 20.179], [-2.153, 1.001, 21.897], [-4.35, 4.8, 21.894], [0.028, 4.802, 21.879], [-0.069, 7.318, 24.664], [-2.256, 3.576, 24.647], [-4.403, -0.203, 24.659]]}}], "notes_on_the_results": {"notes": ["in cell 1 the two interfaces together are rich in the semiconductor's anions, as the search could choose among a face's endings and add atoms; a real contact with fewer to draw on could have another barrier", "at electron barriers under 0.16 eV the Fermi level is inside r²SCAN's own conduction band, whose electrons may hold the barrier up", "the search could add or remove atoms at the chemical potentials given, as if from a reservoir, and the interface energy includes what that gained; had the two crystals been their only source, with pure elements left over, the same cells would give 0.75 J/m², or less if those elements reacted in turn", "the calculated gap is 0.2 to 0.4 eV narrower than the measured one"]}, "run_times": ["structure search with the learned potential PET-MAD (68 atoms): 336 s on 16 vCPUs (AMD EPYC).", "r²SCAN relaxation in our DFT code (68 atoms): 104 s on 16 vCPUs (Intel Xeon).", "r²SCAN single point in our DFT code (68 atoms): 270 s on 16 vCPUs (AMD EPYC)."]}